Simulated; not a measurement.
{"formula": "C11H11Cl2N3O3", "space_group": "P-1", "property": "band gap", "method": {"name": "HSE06, without phonons or spin–orbit coupling, but for the values that name the coupling", "program": "dft", "known_error": ""}, "notes": ["Coordinates of k are in the reciprocal axes of the conventional cell."], "structure": {"cell": {"a": 6.007, "b": 8.072, "c": 13.551, "alpha": 109.89, "beta": 98.4, "gamma": 93.55}, "sites": [["C", "2i", 0.0102, 0.2101, 0.1141], ["C", "2i", 0.109, 0.2836, 0.0489], ["C", "2i", 0.1331, 0.2368, 0.2156], ["C", "2i", 0.1729, 0.9288, 0.7451], ["C", "2i", 0.1784, 0.6536, 0.4612], ["C", "2i", 0.242, 0.8018, 0.334], ["C", "2i", 0.3032, 0.9592, 0.8558], ["C", "2i", 0.3218, 0.38, 0.0822], ["C", "2i", 0.347, 0.3351, 0.2513], ["C", "2i", 0.437, 0.4057, 0.1839], ["C", "2i", 0.4437, 0.2145, 0.5364], ["H", "2i", 0.0894, 0.5368, 0.3957], ["H", "2i", 0.1303, 0.1877, 0.3554], ["H", "2i", 0.0534, 0.7389, 0.4944], ["H", "2i", 0.1033, 0.881, 0.3553], ["H", "2i", 0.1737, 0.6832, 0.2643], ["H", "2i", 0.2713, 0.6118, 0.522], ["H", "2i", 0.2977, 0.9035, 0.9906], ["H", "2i", 0.3483, 0.1384, 0.5733], ["H", "2i", 0.3735, 0.8777, 0.3139], ["H", "2i", 0.3925, 0.4356, 0.03], ["H", "2i", 0.4364, 0.3543, 0.3305], ["O", "2i", 0.2526, -0.0117, 0.6844], ["O", "2i", 0.352, 0.261, 0.4635], ["O", "2i", 0.49, 0.0473, 0.8869], ["N", "2i", 0.0351, 0.1672, 0.2812], ["N", "2i", 0.2029, 0.8847, 0.9168], ["N", "2i", 0.3357, 0.7488, 0.4219], ["Cl", "2i", 0.0405, 0.7424, 0.0751], ["Cl", "2i", 0.3011, 0.4662, 0.7725]], "relaxed_in": "r²SCAN+rVV10", "starting_structure": "a measured one from the Crystallography Open Database"}, "values": {"band_gap_eV": 3.52, "gap_type": "indirect", "valence_top_at": "Γ", "conduction_bottom_at": "zone-boundary point k = (0.5, 0, −0.5)", "least_direct_gap_eV": 3.7, "least_direct_gap_at": "Γ", "band_gap_with_spin_orbit_eV": 3.51}, "ground_state": {"method": "r²SCAN+rVV10", "program": "dft", "energy_above_hull_meV_per_atom": 257, "band_gap_eV": 2.77, "magnetic_order": "none"}, "notes_on_the_results": {"notes": ["The gap with spin–orbit coupling is HSE06's, less the 0.01 eV that the coupling takes from the gap in r²SCAN on this structure.", "The remaining notes are on the crystal's structure and ground state.", "Its volume ends 8% smaller than in the measured structure from which it began. The calculation leaves out thermal and zero-point expansion."]}, "run_times": {"this_property": ["HSE06 single point with band energies (60 atoms, 20 k-points, bands at 6 k-points): 45 s on 32 vCPUs (Intel Xeon).", "r²SCAN single point, 2 runs (60 atoms): 8 s (20 k-points) and 24 s (84 k-points) on 16 vCPUs (AMD EPYC).", "r²SCAN single point with band energies, 3 runs (60 atoms, 20 k-points): from 13 s (bands at 15 k-points) to 38 s (bands at 110 k-points) on 16 vCPUs (AMD EPYC), summing to 65 s.", "r²SCAN+SOC single point with band energies (60 atoms, 20 k-points, with a search for the band edges over many further k-points): 27 s on 16 vCPUs (AMD EPYC).", "Together these used 57 vCPU-minutes.", "Of these, the runs added for a study of the band edges with spin–orbit coupling (methods run: r²SCAN, r²SCAN+SOC) used 33 vCPU-minutes.", "A calculation may also rest on runs that weren't added for it."]}}